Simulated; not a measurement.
{"material": "amorphous La₃₉Si₃₂Al₂₉ oxynitride with 47% N", "family": "silicate glasses and oxynitrides", "design": {"base": "Si", "second": "Al", "second_percent": 29, "third": "La", "third_percent": 39, "fourth": null, "fourth_percent": 0, "nitrogen": 47}, "nominal_atomic_percent": {"Al": 12.37, "La": 16.64, "N": 26.95, "O": 30.39, "Si": 13.65}, "method": "One cell of this glass, which learned potentials quenched from the melt and DFT then relaxed. One cell's values scatter about the glass's. Springs kept the hot anions from pairing. So fast a quench leaves more disorder than a real glass has, and the composition may really crystallise or unmix. VASP then calculated the cells in r²SCAN+rVV10 at one k-point, without spin. A cell counts as relaxed if no force is over 0.15 eV/Å. A learned potential proposes how the ions follow a strain or a field, and directions in which it slides are pinned. That can leave one cell's modulus a fifth too high. The moduli are Voigt's averages, an upper bound. Neighbours are counted within 1.32 times the cation's usual distance to its three nearest anions, and their means are over the cations. The mean bond length averages each kind of bond's median. The formation energy is from the elements' crystals and molecules, whose runs had their own cutoff and k-meshes, with no correction. The electrons' responses are plain r²SCAN's. The spectrum is of independent electrons on a finer mesh, with the empty bands raised by HSE06's shift. Tauc's line is fitted where α is 30,000 to 200,000 per cm, and no gap is given where it ends well below the cells' lowest transitions. The index is at 633 nm, from ε∞ in a finite field, with that spectrum's dispersion.", "check_against_measurements": {"summary": "Against measurements on dense films and bulk glasses of oxides and oxynitrides, this method's mean error, and its root-mean-square error in a change, were: density 1% low and 5% (45 cases); Young's modulus 18% low and 21% (29 cases); index 1% high and 3% (34 cases); dielectric constant κ 3% low and 37% (76 cases); Tauc gap 13% low and 23% (31 cases, and 1 with no value). Over amorphous materials of all sorts, they were 1% high and 2% for 50 bond lengths, and 1% high and 13% for 53 coordination numbers. No formation energy or thermal conductivity was compared.", "properties": {"density": {"bar": "met", "least_change_taken_as_resolved": "12%"}, "Young's modulus": {"bar": "missed, with an error in a change of 21% (23% among films), against a bar of 11% and 64% for predicting no change", "least_change_taken_as_resolved": "26%"}, "refractive index": {"bar": "missed, with an error in a change of 4.1% among films, against a bar of 3.5% and 19% for predicting no change", "least_change_taken_as_resolved": "7%"}, "dielectric constant κ": {"bar": "missed, with an error in a change of 37% (45% among films), against a bar of 15% and 90% for predicting no change", "least_change_taken_as_resolved": "45%"}, "Tauc gap": {"bar": "missed, with an error in a change of 23%, against a bar of 9% and 39% for predicting no change", "least_change_taken_as_resolved": "26%"}, "mean bond length": {"bar": "missed, with an error in a change of 2.7% among films, against a bar of 2% and 22% for predicting no change", "least_change_taken_as_resolved": "4%"}, "mean coordination number": {"bar": "missed, with an error in a change of 13% (15% among films), against a bar of 10% and 69% for predicting no change", "least_change_taken_as_resolved": "17%"}}}, "known_limit": "In the comparison with measurements, five of nine films with much La or Zr had a calculated κ of 1.6 to 1.8 times the measured one, though two of LaLuO₃ had a third too little. So a rise in κ that comes from adding either may not be real.", "atoms_in_the_cell": {"Al": 12, "La": 17, "N": 27, "O": 31, "Si": 14}, "density_g_per_cm3": 4.618, "youngs_modulus_gpa": 118.054, "mean_coordination": 5.186, "mean_bond_length_angstrom": 2.198, "formation_energy_ev_per_atom": -2.459, "static_dielectric_constant": 16.053, "refractive_index": 2.062, "tauc_gap_ev": 4.15, "bulk_modulus_gpa": 84.541, "shear_modulus_gpa": 46.578, "electronic_dielectric_constant": 4.09, "hse06_gap_between_levels_at_gamma_ev": 3.875, "failures": [], "structure_from_the_learned_potential": {"cubic_cell_side_angstrom": 11.242, "positions_angstrom": {"Al": [[0.812, 6.612, 5.854], [3.021, 1.68, 6.903], [1.092, 2.94, 2.218], [10.209, 1.345, 9.834], [6.039, 0.086, 10.839], [7.72, 10.96, 4.51], [4.847, 5.421, 6.332], [2.667, 5.998, 8.707], [10.661, 4.299, 10.736], [7.641, 3.83, 7.08], [8.648, 10.515, 0.476], [2.157, 9.151, 4.63]], "La": [[5.344, 2.461, 4.812], [1.293, 0.936, 4.649], [0.324, 0.048, 1.12], [11.1, 3.514, 7.204], [8.297, 5.583, 4.444], [10.294, 9.028, 4.246], [4.961, 3.668, 9.293], [5.511, 7.388, 11.029], [4.663, 10.65, 8.343], [4.704, 10.281, 1.915], [8.151, 9.369, 8.148], [2.308, 5.602, 0.614], [8.123, 2.344, 1.458], [9.894, 7.541, 0.443], [0.548, 10.411, 7.919], [4.363, 6.88, 3.559], [2.062, 2.247, 10.133]], "N": [[3.795, 3.468, 0.282], [10.282, 7.015, 5.535], [0.924, 10.055, 5.571], [5.162, 2.762, 2.384], [5.934, 9.538, 6.383], [9.445, 0.935, 0.161], [10.242, 1.916, 5.599], [0.489, 8.513, 9.719], [0.764, 7.284, 1.5], [7.518, 3.321, 8.953], [4.046, 0.375, 6.141], [7.702, 7.424, 6.718], [7.601, 1.915, 6.701], [2.812, 2.703, 5.419], [9.784, 7.452, 8.29], [4.908, 5.698, 1.507], [6.653, 0.543, 9.194], [8.888, 10.639, 5.92], [9.13, 4.899, 6.818], [6.578, 7.479, 4.235], [2.339, 1.593, 1.864], [10.993, 1.878, 2.934], [4.489, 0.77, 0.319], [8.981, 4.492, 0.057], [9.361, 0.928, 8.264], [6.257, 4.356, 6.011], [3.055, 7.249, 10.036]], "O": [[2.262, 4.464, 9.473], [9.913, 9.72, 1.52], [1.174, 6.585, 7.746], [2.088, 9.524, 0.338], [1.993, 7.438, 4.857], [8.039, 9.592, 3.483], [4.916, 7.134, 6.104], [2.603, 9.838, 8.974], [8.42, 1.124, 3.659], [8.454, 9.231, 10.519], [3.802, 1.885, 8.464], [5.938, 11.205, 4.237], [8.644, 7.247, 2.571], [0.525, 0.482, 10.013], [3.775, 5.031, 4.911], [1.348, 1.363, 7.376], [1.515, 9.589, 2.928], [7.072, 11.184, 1.031], [5.362, 9.67, 10.549], [10.897, 2.994, 9.555], [6.733, 5.708, 9.886], [11.222, 5.864, 10.053], [8.95, 3.564, 3.557], [1.185, 4.881, 5.665], [4.049, 5.335, 7.863], [6.285, 8.472, 1.79], [3.903, 9.534, 4.372], [1.886, 4.194, 3.215], [3.429, 8.119, 1.831], [0.647, 3.78, 0.701], [6.461, 3.679, 0.172]], "Si": [[3.908, 2.026, 1.303], [2.384, 4.18, 4.775], [9.086, 0.982, 6.512], [7.629, 4.429, 10.345], [9.696, 2.167, 3.993], [4.927, 10.445, 5.349], [7.676, 1.631, 8.451], [0.022, 7.112, 8.946], [5.137, 4.075, 1.233], [2.131, 8.709, 10.082], [9.213, 6.646, 6.922], [7.376, 8.205, 2.955], [6.34, 7.922, 5.891], [1.838, 8.51, 1.679]]}}, "structure_relaxed_by_dft": {"cubic_cell_side_angstrom": 11.243, "positions_angstrom": {"Al": [[0.79, 6.623, 5.846], [3.012, 1.71, 6.896], [1.11, 2.935, 2.212], [10.204, 1.346, 9.858], [6.055, 0.05, 10.83], [7.728, 10.959, 4.506], [4.825, 5.431, 6.316], [2.64, 6.012, 8.704], [10.666, 4.288, 10.738], [7.652, 3.847, 7.092], [8.669, 10.514, 0.517], [2.158, 9.139, 4.64]], "La": [[5.352, 2.469, 4.821], [1.346, 0.915, 4.601], [0.346, 0.047, 1.146], [11.121, 3.517, 7.2], [8.352, 5.591, 4.432], [10.29, 9.032, 4.24], [4.972, 3.738, 9.252], [5.496, 7.394, 10.997], [4.641, 10.71, 8.347], [4.766, 10.286, 1.987], [8.084, 9.381, 8.21], [2.308, 5.58, 0.631], [8.078, 2.332, 1.464], [9.91, 7.538, 0.432], [0.489, 10.415, 7.932], [4.388, 6.871, 3.54], [2.065, 2.233, 10.079]], "N": [[3.808, 3.389, 0.249], [10.257, 7.044, 5.542], [0.93, 10.064, 5.588], [5.194, 2.734, 2.371], [5.902, 9.543, 6.395], [9.428, 0.939, 0.185], [10.267, 1.901, 5.6], [0.489, 8.512, 9.7], [0.78, 7.27, 1.486], [7.538, 3.346, 8.967], [4.031, 0.422, 6.092], [7.662, 7.424, 6.759], [7.632, 1.938, 6.722], [2.762, 2.72, 5.414], [9.757, 7.469, 8.306], [4.856, 5.664, 1.471], [6.66, 0.572, 9.206], [8.882, 10.638, 5.927], [9.136, 4.915, 6.807], [6.598, 7.481, 4.241], [2.362, 1.567, 1.927], [11.008, 1.881, 2.93], [4.498, 0.673, 0.354], [8.99, 4.492, 0.09], [9.365, 0.897, 8.284], [6.226, 4.339, 6.061], [3.051, 7.254, 10.039]], "O": [[2.268, 4.467, 9.47], [9.933, 9.724, 1.554], [1.138, 6.569, 7.737], [2.063, 9.52, 0.342], [1.992, 7.43, 4.85], [8.025, 9.605, 3.457], [4.901, 7.136, 6.065], [2.602, 9.86, 8.986], [8.427, 1.12, 3.665], [8.49, 9.23, 10.556], [3.852, 1.931, 8.426], [5.942, 11.205, 4.239], [8.664, 7.249, 2.565], [0.508, 0.481, 10.054], [3.77, 5.031, 4.888], [1.376, 1.398, 7.477], [1.507, 9.583, 2.937], [7.071, 11.144, 1.032], [5.465, 9.633, 10.388], [10.879, 2.993, 9.545], [6.764, 5.74, 9.907], [11.211, 5.861, 10.053], [8.935, 3.557, 3.58], [1.157, 4.898, 5.636], [4.008, 5.359, 7.835], [6.29, 8.43, 1.775], [3.898, 9.549, 4.367], [1.884, 4.217, 3.183], [3.44, 8.138, 1.85], [0.663, 3.749, 0.682], [6.462, 3.69, 0.159]], "Si": [[3.922, 1.972, 1.303], [2.363, 4.198, 4.751], [9.095, 0.981, 6.521], [7.648, 4.44, 10.358], [9.715, 2.158, 3.996], [4.916, 10.46, 5.354], [7.689, 1.654, 8.468], [11.241, 7.111, 8.938], [5.123, 4.039, 1.209], [2.123, 8.711, 10.078], [9.187, 6.665, 6.938], [7.386, 8.199, 2.952], [6.328, 7.932, 5.896], [1.846, 8.51, 1.683]]}}, "run_times": ["melt and quench on the learned potential PET-MAD-S 1.6 (with VASP's single points, to correct its pressure), 6 runs (101 to 103 atoms): 6,957 to 11,272 s each on 4 vCPUs (AMD EPYC).", "r²SCAN+rVV10 relaxation in VASP, 6 runs (101 to 103 atoms): 477 to 1,754 s each on 16 vCPUs (AMD EPYC, Intel Xeon).", "r²SCAN response to a field in VASP, 4 runs (101 to 103 atoms): 2,200 to 3,577 s each on 16 vCPUs (AMD EPYC).", "r²SCAN+rVV10 force constants in VASP, 4 runs (101 to 103 atoms): 580 to 1,384 s each on 16 vCPUs (AMD EPYC, Intel Xeon).", "r²SCAN+rVV10 elastic constants in VASP, 6 runs (101 to 103 atoms): 1,128 to 2,119 s each on 16 vCPUs (AMD EPYC, Intel Xeon).", "HSE06 levels in VASP, 4 runs (101 to 103 atoms): 283 to 389 s each on 16 vCPUs (AMD EPYC, Intel Xeon).", "r²SCAN optical spectrum in VASP, 4 runs (101 to 103 atoms): 677 to 1,428 s each on 16 vCPUs (AMD EPYC, Intel Xeon)."]}